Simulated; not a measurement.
{"formula": "NiAu2InO6", "space_group": "C2/c", "property": "infrared spectrum", "method": {"name": "r²SCAN+U (U = 2.4 eV on Ni), from the harmonic vibrations at Γ and the Born charges, with those charges from Berry phases, and with the electronic permittivity in HSE06", "program": "dft", "known_error": "In our tests of r²SCAN on 200 measured infrared and Raman lines of 41 crystals, half of the frequencies were within 1.6% and nine in ten within 7%, soft ones worst, but no intensity was compared with a measurement; none of those tests was on a magnet."}, "notes": ["In our tests HSE06's electronic permittivity was 5% below the measured one in MnO, and 7 to 25% below PBEsol+U's in four oxides.", "By symmetry, the optical modes are 14Ag + 16Bg, seen in Raman spectra alone; and 13Au + 14Bu, seen in infrared spectra alone.", "Only a few kinds of bond are examined in naming a mode's motion, so it may also stretch others.", "The lines are at their harmonic, transverse frequencies. Stability away from Γ wasn't calculated. Intensities are areas, averaged over directions and for a mole of the formula as it's written. A relative one has the largest as 100, and is null where symmetry forbids the line. Brackets give the direction of the field that is absorbed. Only the main shares of the kinetic energy are given.", "The values leave out spin–orbit coupling.", "The remaining notes are on the crystal's structure and ground state.", "In our tests on oxides, the gap in r²SCAN with a U missed measured ones by 0.5 eV on average, and was about as often too wide as too narrow.", "r²SCAN+U can choose the wrong magnetic order, or give one to a crystal that really has none."], "caution": "Some of these results are doubtful; see the notes after them.", "values": {"infrared_active_lines": 27, "strongest_line_cm-1": 658, "its_intensity_km_per_mol": 763, "total_intensity_km_per_mol": 4396, "highest_polar_longitudinal_frequency_cm-1": 767, "lines": [{"frequency_cm-1": 72, "symmetry": "Ag", "relative_intensity": null, "raman_active": true, "kinetic_energy": "Au 79%"}, {"frequency_cm-1": 89, "symmetry": "Bg", "relative_intensity": null, "raman_active": true, "kinetic_energy": "Au 68%, In 20%"}, {"frequency_cm-1": 97, "symmetry": "Au (∥ b)", "relative_intensity": 12, "raman_active": false, "kinetic_energy": "In 55%, Au 37%"}, {"frequency_cm-1": 99, "symmetry": "Ag", "relative_intensity": null, "raman_active": true, "kinetic_energy": "In 61%, Au 28%"}, {"frequency_cm-1": 106, "symmetry": "Bg", "relative_intensity": null, "raman_active": true, "kinetic_energy": "In 41%, Au 38%"}, {"frequency_cm-1": 108, "symmetry": "Ag", "relative_intensity": null, "raman_active": true, "kinetic_energy": "Au 46%, O 29%, In 25%"}, {"frequency_cm-1": 110, "symmetry": "Au (∥ b)", "relative_intensity": 1, "raman_active": false, "kinetic_energy": "Au 65%, O 18%, In 17%"}, {"frequency_cm-1": 123, "symmetry": "Bu (⊥ b)", "relative_intensity": 7, "raman_active": false, "kinetic_energy": "In 48%, Au 33%"}, {"frequency_cm-1": 132, "symmetry": "Bg", "relative_intensity": null, "raman_active": true, "kinetic_energy": "Au 50%, O 28%, In 18%"}, {"frequency_cm-1": 147, "symmetry": "Ag", "relative_intensity": null, "raman_active": true, "kinetic_energy": "O 62%, Au 37%"}, {"frequency_cm-1": 153, "symmetry": "Au (∥ b)", "relative_intensity": 0, "raman_active": false, "kinetic_energy": "O 78%, Au 22%"}, {"frequency_cm-1": 154, "symmetry": "Bu (⊥ b)", "relative_intensity": 11, "raman_active": false, "kinetic_energy": "In 43%, Au 31%"}, {"frequency_cm-1": 158, "symmetry": "Bg", "relative_intensity": null, "raman_active": true, "kinetic_energy": "In 45%, Au 39%"}, {"frequency_cm-1": 168, "symmetry": "Au (∥ b)", "relative_intensity": 0, "raman_active": false, "kinetic_energy": "Au 85%"}, {"frequency_cm-1": 171, "symmetry": "Ag", "relative_intensity": null, "raman_active": true, "kinetic_energy": "Au 83%"}, {"frequency_cm-1": 184, "symmetry": "Bg", "relative_intensity": null, "raman_active": true, "kinetic_energy": "Ni 71%, O 15%", "motion": "stretches Ni–O"}, {"frequency_cm-1": 196, "symmetry": "Bu (⊥ b)", "relative_intensity": 0, "raman_active": false, "kinetic_energy": "O 66%, Au 19%"}, {"frequency_cm-1": 207, "symmetry": "Bu (⊥ b)", "relative_intensity": 0, "raman_active": false, "kinetic_energy": "Ni 39%, In 28%, O 24%"}, {"frequency_cm-1": 214, "symmetry": "Bg", "relative_intensity": null, "raman_active": true, "kinetic_energy": "Au 46%, In 28%, O 25%"}, {"frequency_cm-1": 221, "symmetry": "Bu (⊥ b)", "relative_intensity": 15, "raman_active": false, "kinetic_energy": "O 55%, Au 24%"}, {"frequency_cm-1": 241, "symmetry": "Au (∥ b)", "relative_intensity": 2, "raman_active": false, "kinetic_energy": "Ni 50%, O 32%"}, {"frequency_cm-1": 242, "symmetry": "Bg", "relative_intensity": null, "raman_active": true, "kinetic_energy": "O 90%"}, {"frequency_cm-1": 253, "symmetry": "Ag", "relative_intensity": null, "raman_active": true, "kinetic_energy": "Ni 55%, O 36%"}, {"frequency_cm-1": 261, "symmetry": "Bu (⊥ b)", "relative_intensity": 14, "raman_active": false, "kinetic_energy": "O 44%, Ni 36%, Au 18%"}, {"frequency_cm-1": 265, "symmetry": "Bg", "relative_intensity": null, "raman_active": true, "kinetic_energy": "O 41%, In 32%, Au 27%"}, {"frequency_cm-1": 275, "symmetry": "Bu (⊥ b)", "relative_intensity": 2, "raman_active": false, "kinetic_energy": "O 43%, Au 26%, In 24%"}, {"frequency_cm-1": 299, "symmetry": "Bg", "relative_intensity": null, "raman_active": true, "kinetic_energy": "Ni 59%, O 29%"}, {"frequency_cm-1": 343, "symmetry": "Ag", "relative_intensity": null, "raman_active": true, "kinetic_energy": "O 95%"}, {"frequency_cm-1": 353, "symmetry": "Bu (⊥ b)", "relative_intensity": 12, "raman_active": false, "kinetic_energy": "O 57%, Ni 34%", "motion": "stretches Ni–O"}, {"frequency_cm-1": 358, "symmetry": "Au (∥ b)", "relative_intensity": 5, "raman_active": false, "kinetic_energy": "O 80%, Ni 16%"}, {"frequency_cm-1": 366, "symmetry": "Ag", "relative_intensity": null, "raman_active": true, "kinetic_energy": "O 82%, Ni 16%"}, {"frequency_cm-1": 380, "symmetry": "Bg", "relative_intensity": null, "raman_active": true, "kinetic_energy": "O 76%, Ni 21%"}, {"frequency_cm-1": 392, "symmetry": "Au (∥ b)", "relative_intensity": 2, "raman_active": false, "kinetic_energy": "O 98%", "motion": "stretches Ni–O"}, {"frequency_cm-1": 416, "symmetry": "Bg", "relative_intensity": null, "raman_active": true, "kinetic_energy": "O 97%"}, {"frequency_cm-1": 444, "symmetry": "Ag", "relative_intensity": null, "raman_active": true, "kinetic_energy": "O 99%"}, {"frequency_cm-1": 455, "symmetry": "Bu (⊥ b)", "relative_intensity": 3, "raman_active": false, "kinetic_energy": "O 95%"}, {"frequency_cm-1": 455, "symmetry": "Au (∥ b)", "relative_intensity": 10, "raman_active": false, "kinetic_energy": "O 98%"}, {"frequency_cm-1": 505, "symmetry": "Bu (⊥ b)", "relative_intensity": 69, "raman_active": false, "kinetic_energy": "O 90%", "motion": "stretches Ni–O"}, {"frequency_cm-1": 505, "symmetry": "Au (∥ b)", "relative_intensity": 1, "raman_active": false, "kinetic_energy": "O 96%"}, {"frequency_cm-1": 525, "symmetry": "Ag", "relative_intensity": null, "raman_active": true, "kinetic_energy": "O 85%"}, {"frequency_cm-1": 550, "symmetry": "Bg", "relative_intensity": null, "raman_active": true, "kinetic_energy": "O 89%", "motion": "stretches Ni–O"}, {"frequency_cm-1": 554, "symmetry": "Ag", "relative_intensity": null, "raman_active": true, "kinetic_energy": "O 93%"}, {"frequency_cm-1": 568, "symmetry": "Au (∥ b)", "relative_intensity": 24, "raman_active": false, "kinetic_energy": "O 83%", "motion": "stretches Ni–O"}, {"frequency_cm-1": 605, "symmetry": "Bu (⊥ b)", "relative_intensity": 18, "raman_active": false, "kinetic_energy": "O 93%", "motion": "stretches Au–O"}, {"frequency_cm-1": 607, "symmetry": "Bg", "relative_intensity": null, "raman_active": true, "kinetic_energy": "O 92%"}, {"frequency_cm-1": 621, "symmetry": "Bu (⊥ b)", "relative_intensity": 91, "raman_active": false, "kinetic_energy": "O 92%", "motion": "stretches Au–O"}, {"frequency_cm-1": 628, "symmetry": "Au (∥ b)", "relative_intensity": 37, "raman_active": false, "kinetic_energy": "O 97%", "motion": "stretches Au–O and Ni–O"}, {"frequency_cm-1": 632, "symmetry": "Bg", "relative_intensity": null, "raman_active": true, "kinetic_energy": "O 98%", "motion": "stretches Au–O"}, {"frequency_cm-1": 658, "symmetry": "Bu (⊥ b)", "relative_intensity": 100, "raman_active": false, "kinetic_energy": "O 92%", "motion": "stretches Au–O and Ni–O"}, {"frequency_cm-1": 660, "symmetry": "Ag", "relative_intensity": null, "raman_active": true, "kinetic_energy": "O 94%", "motion": "stretches Au–O and Ni–O"}, {"frequency_cm-1": 666, "symmetry": "Au (∥ b)", "relative_intensity": 66, "raman_active": false, "kinetic_energy": "O 94%", "motion": "stretches Au–O"}, {"frequency_cm-1": 685, "symmetry": "Ag", "relative_intensity": null, "raman_active": true, "kinetic_energy": "O 98%", "motion": "stretches Au–O"}, {"frequency_cm-1": 691, "symmetry": "Bg", "relative_intensity": null, "raman_active": true, "kinetic_energy": "O 93%", "motion": "stretches Au–O"}, {"frequency_cm-1": 735, "symmetry": "Au (∥ b)", "relative_intensity": 74, "raman_active": false, "kinetic_energy": "O 95%", "motion": "stretches Au–O"}, {"frequency_cm-1": 741, "symmetry": "Ag", "relative_intensity": null, "raman_active": true, "kinetic_energy": "O 95%", "motion": "stretches Au–O"}, {"frequency_cm-1": 743, "symmetry": "Bu (⊥ b)", "relative_intensity": 0, "raman_active": false, "kinetic_energy": "O 100%", "motion": "stretches Au–O"}, {"frequency_cm-1": 745, "symmetry": "Bg", "relative_intensity": null, "raman_active": true, "kinetic_energy": "O 100%", "motion": "stretches Au–O"}]}, "structure": {"cell": {"a": 11.729, "b": 7.213, "c": 5.767, "beta": 103.47}, "sites": [["Ni", "4e", 0, 0.1113, 0.25], ["Au", "8f", 0.247, 0.363, 0.2502], ["In", "4e", 0, 0.6642, 0.25], ["O", "8f", 0.077, 0.3064, 0.1314], ["O", "8f", 0.084, 0.0788, 0.6315], ["O", "8f", 0.1781, 0.3863, 0.7213]], "relaxed_in": "r²SCAN+U (U = 2.4 eV on Ni)", "starting_structure": "a calculated one from the Alexandria database"}, "ground_state": {"method": "r²SCAN+U", "program": "dft", "energy_above_hull_meV_per_atom": 59, "magnetic_order": "antiferromagnetic"}, "notes_on_the_results": {"notes": ["The second strongest line, at 621 cm⁻¹, is 91% as strong as the strongest, so a small error could make them change places.", "The Born charges, as means over directions and each element's atoms, are 2.27 for Ni, 1.92 for Au, 3.52 for In and −1.60 for O. A line's dipole needn't follow from the mean Born charges, since their principal values run from 1.43 to 2.88 for Ni, from 0.44 to 3.40 for Au and from −2.88 to −0.64 for O.", "The remaining notes are on the crystal's structure and ground state.", "The crystal's relaxation moved far from the starting structure."]}, "run_times": {"this_property": ["r²SCAN+U finite-difference Γ-point phonons with their ground state (40 atoms, 60 k-points, spin-polarised): 16 min on 16 vCPUs (AMD EPYC).", "r²SCAN+U single point with Berry-phase polarisation, 31 runs (40 atoms, 140 k-points, spin-polarised): 92 s to 9.0 min each on 16 vCPUs, summing to 2.2 h.", "HSE06 single point (40 atoms, 24 k-points, spin-polarised): 34 min on 16 vCPUs (Intel Xeon).", "HSE06 DFPT permittivity and Born charges with their ground state (40 atoms, 24 k-points, further k-points of its own for the field's response, spin-polarised): 19 min on 32 vCPUs (AMD EPYC).", "Together these used 58 vCPU-hours."]}}